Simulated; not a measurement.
{"formula": "V2RuIr5", "space_group": "Amm2", "property": "Mössbauer parameters", "of": {"nucleus": "193Ir"}, "method": {"name": "r²SCAN", "program": "dft", "known_error": "These runs use's own PAW data, which differ from the ground state's."}, "notes": ["Spin–orbit coupling is left out, which can move the gradients at and beside Ir. In our tests it moved some heavy elements' by next to nothing, and Bi's in Bi₂Se₃ by over half."], "values": {"sites": {"Ir1": {"isomer_shift_mm_per_s": 0.79, "quadrupole_splitting_mm_per_s": -1.35, "Vzz_1e21_V_per_m2": -8.33, "asymmetry": 0.56, "Vzz_axis": "along a"}, "Ir2": {"isomer_shift_mm_per_s": 0.9, "quadrupole_splitting_mm_per_s": -1.31, "Vzz_1e21_V_per_m2": -7.78, "asymmetry": 0.77, "Vzz_axis": "along a"}, "Ir3": {"isomer_shift_mm_per_s": 0.9, "quadrupole_splitting_mm_per_s": -1.3, "Vzz_1e21_V_per_m2": -8.17, "asymmetry": 0.44, "Vzz_axis": "along a"}}, "mean_isomer_shift_mm_per_s": 0.88}, "structure": {"cell": {"a": 4.318, "b": 5.407, "c": 9.397}, "sites": [["V", "2a", 0, 0, 0], ["V", "2b", 0.5, 0, 0.3351], ["Ru", "2a", 0, 0, 0.4989], ["Ir", "2b", 0.5, 0, 0.8346], ["Ir", "4d", 0, 0.2491, 0.2512], ["Ir", "4e", 0.5, 0.2491, 0.0826]], "relaxed_in": "r²SCAN", "starting_structure": "a calculated one from the Open Quantum Materials Database"}, "ground_state": {"method": "r²SCAN", "program": "dft", "energy_above_hull_meV_per_atom": 0, "magnetic_order": "none"}, "notes_on_the_results": {"notes": ["The parameters are for atoms at rest. Velocities are for the γ ray of 73 keV. The splitting has the sign of eQVzz, for the ground level's tabulated quadrupole moment Q of +751 mb (Stone, IAEA, INDC(NDS)-0833, 2021). A site's number counts its element's sites in the structure's order.", "By Löwdin's projections in the DFT code, Ir1's d orbitals hold 7.87 electrons, and dxy + dx²−y² − (dxz + dyz)/2 − dz² is 0.00, with z along the axis of Vzz; Ir2's d orbitals hold 7.87 electrons, and dxy + dx²−y² − (dxz + dyz)/2 − dz² is +0.01, with z along the axis of Vzz; Ir3's d orbitals hold 7.87 electrons, and dxy + dx²−y² − (dxz + dyz)/2 − dz² is −0.02, with z along the axis of Vzz. These counts move charge from anions to cations, so they compare only between sites with like neighbours, and to about 0.03 electron. A positive imbalance makes Vzz more positive, but uneven p orbitals, which aren't counted, often outweigh it.", "The isomer shift is against Ir metal, from the density at the nucleus by a straight line that is fitted to the measured shifts of 7 sites. So few sites make the known error itself unsure, and five of them are complex ions, which we calculated in salts of our own choice."]}, "run_times": {"this_property": ["r²SCAN single point with electric field gradients (8 atoms, 3,510 k-points): 5.1 min on 4 vCPUs (Intel Xeon).", "r²SCAN single point with electric field gradients on a coarser k-mesh as a check (8 atoms, 1,728 k-points): 2.6 min on 4 vCPUs (Intel Xeon).", "r²SCAN single point (8 atoms, 864 k-points): 59 s on 4 vCPUs (AMD EPYC).", "Together these used 35 vCPU-minutes."]}}